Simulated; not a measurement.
{"formula": "Tl2UBr6", "space_group": "P-1", "property": "refractive index and optical absorption", "method": {"name": "r²SCAN+rVV10 by independent particles, moved to HSE06's gap, without excitons, local fields, phonons or spin–orbit coupling", "program": "dft", "known_error": "We have no test on magnets, and in our tests on 54 other crystals with direct gaps over 1.2 eV, it missed the refractive index measured below the gap by 3% on average."}, "notes": ["Spin–orbit coupling, which is left out, splits a partly filled f shell, and may change the gap and this spectrum markedly.", "The onsets share the error of HSE06's gap. We have no test on such magnets, and in our tests on four magnetic dioxides of actinides HSE06 missed the measured gap by 0.3 eV on average.", "Coordinates of k are in the reciprocal axes of the conventional cell.", "The remaining notes are on the crystal's structure and ground state.", "A partly filled 5f shell has several states in r²SCAN, and a calculation can end in one that is up to 0.1 eV per atom above the lowest, with another gap and another ranking of the magnetic orders. An order of the 5f electrons can distort a crystal far more here than it really does: in our tests it strained a cubic one by 3.5%.", "The ground state's moments on uranium are the spins alone, without the orbital moments that spin–orbit coupling brings. The real moments on uranium, and their order, may be quite different, or they may vanish.", "r²SCAN puts the filled 5f levels of uranium too high and the empty ones too low, so the real gap may be much wider than r²SCAN's, as it was by 1.5 to 2 eV in our tests of three dioxides.", "r²SCAN+rVV10 can choose the wrong magnetic order, or give one to a crystal that really has none."], "caution": "The crystal's structure or ground state is in some doubt; see the notes after the results.", "values": {"refractive_index_at_long_wavelengths": 1.95, "electronic_permittivity": 3.81, "refractive_index_at_589_nm": 2.0, "refractive_index_at_589_nm_by_polarisation": {"at 27° from b": 1.98, "at 5° from a": 2.0, "nearly perpendicular to the ab plane": 2.01}, "birefringence_at_long_wavelengths": 0.03, "birefringence_at_589_nm": 0.034, "abbe_number": 27, "onset_of_direct_absorption_at_1_per_μm_eV": 3.05, "onset_above_band_gap_eV": 0.1, "onset_of_direct_absorption_at_10_per_μm_eV": 5.07, "direct_absorption_at_589_nm_per_μm": 0, "efficiency_of_an_ideal_solar_cell_0.5_μm_thick_by_direct_absorption_percent": 0.9}, "structure": {"cell": {"a": 7.465, "b": 7.496, "c": 7.499, "alpha": 117.74, "beta": 90.79, "gamma": 119.56}, "sites": [["Tl", "2i", 0.2561, 0.5007, 0.7236], ["U", "1a", 0, 0, 0], ["Br", "2i", 0.1927, 0.9922, 0.6859], ["Br", "2i", 0.281, 0.9411, 0.1715], ["Br", "2i", 0.2941, 0.5042, 0.2781]], "relaxed_in": "r²SCAN+rVV10", "starting_structure": "a calculated one, made by putting other elements into a structure from the Materials Project or the Crystallography Open Database and relaxing it with the learned potential PET-OMat"}, "ground_state": {"method": "r²SCAN+rVV10", "program": "dft", "energy_above_hull_meV_per_atom": 7, "magnetic_order": "ferromagnetic", "kind_of_order_is_decided_in_this_method": false}, "notes_on_the_results": {"notes": ["Every transition is moved up by 2.02 eV, which makes the least direct gap 3.05 eV, as in HSE06. The band gap in HSE06 is 2.95 eV, and without phonons nothing is absorbed between the two.", "The transition across r²SCAN+rVV10's least direct gap, at the zone-boundary point k = (0, 0.5, −0.5), is forbidden or nearly so: its Kane energy 2|p|²/m is under 0.01 eV. No transition at that point up to 3.0 eV higher has a mean Kane energy of 1 eV.", "Up to 10 eV, the mean ε₂, smoothed by 0.1 eV, has peaks of 1.8 at 5.6 eV and 8.2 at 7.9 eV.", "Sunlight (AM1.5G) offers 2.2 mA/cm² above the band gap of 2.95 eV, of which a film 500 nm thick on a mirror, with no reflection at its front, absorbs 0.4 by direct transitions. With only the radiative loss of a perfect absorber with that gap, a film's efficiency would be 0.9%. That is as uncertain as the absorption near the edge.", "The shift exceeds the gap that it corrects, so the strength of the absorption near the edge is uncertain. Where that absorption is strong, the index is uncertain too, even at long wavelengths. In a magnet one shift for all transitions is crude, and those within an ion's own shell, which colour many such crystals, are missing. With Tl and uranium, spin–orbit coupling could lower the edge by anything from almost nothing to about 1.2 eV, and no value from this spectrum is corrected for that. If p, d or f levels of Tl and uranium form a band edge, spin–orbit coupling mixes them, which can brighten a weak or forbidden transition, though not one that parity forbids. r²SCAN+rVV10 misplaces the f levels of uranium, so the transitions from or to them are unreliable.", "The remaining notes are on the crystal's structure and ground state.", "The crystal's relaxation began in space group R-3 with 9 atoms in the primitive cell, and didn't keep that symmetry.", "The crystal lies 7 meV per atom above another structure of this formula, one from Alexandria in space group P2_1/c.", "The magnetic order is undecided, since the lowest states are too close to rank with confidence. The spins lie 7.5 Å or more apart and hardly couple, so they would be paramagnetic at all but the lowest temperatures.", "The gap depends on the order: in r²SCAN+rVV10 and on the same k-points, another state, with opposed spins and no net moment, has a gap that is 0.07 eV wider."]}, "run_times": {"this_property": ["HSE06 single point with band energies, 2 runs (9 atoms, 3×3×3 k-mesh, bands at 8 k-points, spin-polarised): 6.5 to 11 min each on 16 vCPUs.", "PBEsol+U single point, 2 runs (9 atoms, 12 k-points, spin-polarised): 6 s to 2.5 min each on 4 vCPUs.", "PBEsol+U search for the lowest filling of the orbitals (9 atoms, 12 k-points, spin-polarised, light settings): 2.1 min on 4 vCPUs (Intel Xeon 6975P-C).", "r²SCAN+rVV10 single point with independent-particle optics, 2 runs (9 atoms, 5×5×5 k-mesh, spin-polarised): 7.7 min (1 k-point for the optics, 28 empty bands) and 9.5 min (65 empty bands, k·p interpolation between the k-points) on 16 vCPUs.", "Together these used 9.6 vCPU-hours."]}}